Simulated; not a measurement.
{"formula": "ScTaO4", "space_group": "P2/c", "property": "point defect", "of": {"defect": "Ta on Sc's site"}, "method": {"name": "DD-RSH-CAM supercell at one k-point, with the atoms relaxed from where r²SCAN left them after a search in PBEsol, and corrected for its size, with r²SCAN's changes of energy in a larger supercell of 240 atoms", "program": "VASP 6.6.1, with our DFT code for the band gap and the permittivities, and pydefect 0.10.1 for the correction", "known_error": "This sort of defect wasn't checked systematically, but donors' levels deeper than 0.1 eV were 0.4 eV from measured ones on average, and anion vacancies' 0.2 eV; those tests had no larger supercell and no relaxation in the hybrid."}, "notes": ["Charges from +2 to −2 were calculated, in a supercell of 96 atoms whose images lie 11.2 Å apart. There, at one mean-value k-point, away from Γ, VASP relaxed 25 defect structures with PBEsol, and then, with r²SCAN, the best at each charge that the defect held. A relaxation stops, often at its first step in the second functional, once it is predicted to gain under 4 meV more in the first or 8 meV in the second, and that gain is counted. One that runs out of steps may have up to 50 meV left. The size correction (after Kumagai and Oba) uses a static permittivity of 19 to 28 by axis.", "VASP then relaxed the perfect cell and five of the defect's structures in DD-RSH-CAM, on the same lattice. The perfect cell's atoms moved by up to 0.03 Å, which gained 0.24 eV, and the defect's structures were given the same moves beforehand. The valence-band top is the perfect cell's highest level, moved by r²SCAN's step from its k-point to the true top. The gap of 7.08 eV is DD-RSH-CAM's by our DFT code on r²SCAN's structure, plus the 0.08 eV by which relaxing widened it at the cell's k-point. These values leave out spin–orbit coupling, which hardly changes the ground state's gap. DD-RSH-CAM's share of exact exchange falls from 100% at short range to 22% at long range, which is the inverse of the crystal's electronic permittivity, and is half way between at 0.3 Å. Where a band edge is made of d levels whose shell isn't full, DD-RSH-CAM's gap can be far too wide: by 1 to 3 eV in the monoxides from MnO to NiO (Liu et al., 2020, J. Phys.: Condens. Matter 32, 015502). In our tests it is 0.7 eV too wide in TiO₂, whose shell is empty, and in LiCoO₂, whose cobalt has no moment, it is 6.5 eV where HSE06 gives 4.2.", "Where Ta has a partly filled d or f shell, its levels are less sure, since its starting structures and spins are r²SCAN's, and a hybrid too can misplace such a shell.", "Each charge's spin was chosen in PBEsol, at a k-point that splits degenerate levels, so a higher one may be the true one. Only the nearest neighbours are listed, so longer bonds may be left out.", "The remaining notes are on the crystal's structure and ground state.", "In a wide-gap oxide of Ti, V, Nb, Ta, Mo or W, the gap in r²SCAN is typically 0 to 15% below the measured edge of absorption, by our tests."], "caution": "Some of these results are doubtful; see the notes after them.", "values": {"host_band_gap_eV": 7.08, "stable_charges": [2, 1, 0, -1, -2], "transition_levels": [{"charges": "+2/+1", "above_valence_band_eV": 5.12, "below_conduction_band_eV": 1.95}, {"charges": "+1/0", "above_valence_band_eV": 5.71, "below_conduction_band_eV": 1.37}, {"charges": "0/-1", "above_valence_band_eV": 6.36, "below_conduction_band_eV": 0.72}, {"charges": "-1/-2", "above_valence_band_eV": 6.54, "below_conduction_band_eV": 0.54}], "capture_of_a_carrier": {"charge_before": 1, "captures": "hole", "zero_phonon_line_eV": 5.12, "relaxation_energy_eV": 1.02, "mean_phonon_energy_meV": 92, "huang_rhys_factor": 11.1, "classical_barrier_to_nonradiative_capture_eV": 4.14, "emission_peak_if_radiative_eV": 4.11, "emission_width_at_300_K_eV": 0.74}}, "structure": {"cell": {"a": 4.806, "b": 5.69, "c": 5.111, "beta": 91.41}, "sites": [["Sc", "2e", 0, 0.177, 0.25], ["Ta", "2f", 0.5, 0.6777, 0.25], ["O", "4g", 0.2358, 0.1159, 0.5944], ["O", "4g", 0.2824, 0.3932, 0.0646]], "relaxed_in": "r²SCAN", "starting_structure": "a calculated one from the Materials Project"}, "ground_state": {"method": "r²SCAN", "program": "our DFT code", "energy_above_hull_meV_per_atom": 0, "magnetic_order": "none"}, "notes_on_the_results": {"notes": ["With r²SCAN, VASP also relaxed the states that are stable or nearly so in a larger supercell, of 240 atoms whose images lie 15.4 Å apart, and corrected them likewise. That changed their energies by +0.02 eV at +2, 0.00 eV at +1, +0.01 eV at 0, −0.02 eV at −1 and 0.00 eV at −2. DD-RSH-CAM wasn't run in that cell, and its energies at those charges are given the same changes.", "As the Fermi level rises through the gap, the defect's charge goes from +2 to +1, then 0, then −1, then −2. (+2/+1) lies 5.12 eV above the valence-band top and 1.95 eV below the conduction-band bottom. (+1/0) lies 5.71 eV above the valence-band top and 1.37 eV below the conduction-band bottom. (0/−1) lies 6.36 eV above the valence-band top and 0.72 eV below the conduction-band bottom. (−1/−2) lies 6.54 eV above the valence-band top and 0.54 eV below the conduction-band bottom.", "Counting from the valence-band top, the study from r²SCAN's energies, in HSE06's gap of 5.8 eV, has (+2/+1) at 4.55 eV; (+1/0) at 4.93 eV; (0/−1) at 5.31 eV; (−1/−2) at 5.46 eV. That puts (+2/+1) 1.25 eV, (+1/0) 0.87 eV, (0/−1) 0.50 eV and (−1/−2) 0.35 eV below HSE06's conduction-band bottom.", "At a charge of +2, it has 6 O at 1.93 to 2.07 Å, where Sc had 6 O at 2.09 to 2.18 Å. At a charge of +1, with one unpaired electron and 83% of the atoms' spin on one Ta, it has 6 O at 2.00 to 2.10 Å, where Sc had 6 O at 2.09 to 2.18 Å. At a charge of 0, with two unpaired electrons and 79% of the atoms' spin on one Ta, it has 6 O at 2.10 to 2.14 Å, where Sc had 6 O at 2.09 to 2.18 Å. At a charge of −1, with three unpaired electrons and 66% of the atoms' spin on one Ta, it has 6 O at 2.11 to 2.19 Å, where Sc had 6 O at 2.09 to 2.18 Å. At a charge of −2, it has 6 O at 1.98 to 2.33 Å, where Sc had 6 O at 2.09 to 2.18 Å, and lies 0.5 Å off the site.", "The defect's own relaxation in DD-RSH-CAM gained 0.05 eV at +2, 0.02 eV at +1, 0.15 eV at 0, 0.22 eV at −1 and 0.13 eV at −2.", "At a charge of +1 the defect can capture a hole from the valence-band top, which frees 5.12 eV. The atoms then move, by 1.3 amu^½ Å in mass-weighted distance, and give 1.02 eV to phonons, so the emission peaks at 4.11 eV. Of that relaxation, 0.34 eV is the correction for the cell's size, mostly for the ions' polarisation beyond it. The motion and its forces are only those within the cell. By the forces that set off that motion, the phonons' mean energy is 92 meV, and so the Huang–Rhys factor is 11. That makes the band 0.72 eV wide at half its height in the cold, and 0.74 eV at 300 K. The two states' parabolas cross 4.1 eV up, which is the classical barrier to capture without light. Any error in DD-RSH-CAM's gap passes into these energies. Stiff modes rule the phonons' mean energy, so the Huang–Rhys factor is a lower bound. This hybrid's light wasn't checked against measurement.", "The charge −1 is stable by only 0.09 eV, which is within this method's error, so it may not be stable at all. In the study in r²SCAN, the last electron at a charge of −1 and −2 is bound hardly more deeply, if at all, than one that traps itself in the perfect crystal, which gains 0.41 eV with its self-interaction avoided. So it may belong or pass to the host, and those charges may not be stable.", "The remaining notes are on the crystal's structure and ground state.", "Learned potentials relaxed some other structures of this formula and put them higher, and DFT didn't calculate them, so one may still be lower."]}, "run_times": {"this_property": ["Our DFT code, r²SCAN DFPT permittivity and Born charges with their ground state (12 atoms, 72 k-points, further k-points of its own for the field's response): 8 s on 16 vCPUs (AMD EPYC).", "Our DFT code, RPA@r²SCAN dielectric matrix at one q-point with its ground state (12 atoms, 4 k-points, 1,254 empty bands, 150 eV screening cutoff): 13 s on 16 vCPUs (AMD EPYC).", "Our DFT code, DD-RSH-CAM single point (12 atoms, 40 k-points): 27 s on 16 vCPUs (AMD EPYC).", "Our DFT code, DD-RSH-CAM's screened stand-in single point with band energies (12 atoms, 40 k-points, bands at 13 k-points): 79 s on 16 vCPUs (AMD EPYC).", "Our DFT code, r²SCAN single point (12 atoms, 72 k-points): 14 s on 4 vCPUs (AMD EPYC 7R43).", "Our DFT code, HSE06 single point with band energies (12 atoms, 40 k-points, bands at 13 k-points): 68 s on 16 vCPUs (AMD EPYC).", "Our DFT code, r²SCAN single point with band energies (12 atoms, 144 k-points, bands at 4 k-points): 10 s on 4 vCPUs (AMD EPYC).", "Our DFT code, r²SCAN DFPT Γ-point phonons, permittivity and Born charges with their ground state (12 atoms, 72 k-points, further k-points of its own for the field's response): 18 s on 16 vCPUs (AMD EPYC).", "pydefect, finite-size charge corrections, 30 runs: 1 to 3 s each on 4 vCPUs, summing to 67 s.", "Its runs, timed or not, include those on the perfect crystal, and the semilocal search for the defect's structures."]}}